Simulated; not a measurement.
{"property": "core-level binding energies and their shifts (XPS)", "surface": "Ir(111), with a quarter layer of O in fcc hollows (2×2)", "species": "HI (hydrogen iodide), after a reaction on the surface. It is split into I (bonded to the surface's Ir) and H (bonded to the surface's O). Within the adsorbate 1 I–H bond opened. Within the slab 2 Ir–O bonds opened and 1 Ir–O bond formed.", "structure_from": "r²SCAN+rVV10 in our DFT code relaxed it, after a search with a learned potential. That search was for the whole adsorbate and met this product on the way, so other products may lie lower, and the barrier to it wasn't calculated. In that functional it lies at -2.21 eV from the clean slab and the free adsorbate.", "series": ["Core levels of the products of the adsorption of the hydrogen halides on Ir(111), with a quarter layer of O in fcc hollows (2×2), changing the halogen"], "slab": "The slab was cut from the bulk crystal, with 4 atomic layers. The lowest 2 are held at the bulk's places. Here its cell has 64 Ir, 4 O, I and H in all, on 1.02 nm², which makes 0.98 of the added species per nm².", "definition": "A binding energy is the energy that takes one electron out of that atom's core shell, with the other electrons relaxed and the nuclei held, as in the main line of an X-ray photoelectron spectrum (XPS). It counts from the Fermi level. For a shift from a gas, the clean face's work function is added. A shift is this line less the other, so that a positive one is a higher binding energy. Its initial-state part is the change in the depth of the shell's Kohn–Sham level without a hole, and its final-state part is the rest, which is negative where the hole is better screened. Satellites, multiplets and vibrations are left out.", "method": "Plane-wave PAW DFT in VASP 6.6.1, in r²SCAN, RPBE and PBEsol, all on that one structure, with a cutoff of 450 eV, real-space projectors, Gaussian smearing of 0.15 eV, a shifted 3×3 mesh, and the Coulomb kernel cut off across the vacuum. The PAW files are Ir, O, I and H. Each energy is the difference of two self-consistent total energies, with and without the hole (ΔSCF). The hole is spherical and has no spin, and the rest of the core is frozen. The runs have no spin. The electron goes to the Fermi level. Our own classical correction, for a charge and its mirror image with the calculated dipole, takes out the repulsion of the hole's periodic images. Charges are Bader's, from critic2, and count the hole's own. They're only a rough guide to a shift, since a hole makes its atom's basin swell, and the border between two atoms of one element moves easily. So a species' gain of Bader electrons overstates what the hole draws from the slab, most of all where its atom is bonded to the surface. A bond here is a distance within about 0.4 Å of the sum of two covalent radii.", "scale": "The calculation gives only differences, so each functional is made to match one measured line of each element, which no shift depends on: I 3d5/2 at 627.56 eV in HI gas (as given by Beach, 1985); Ir 4f7/2 at 60.8 eV from the Fermi level in iridium (as given by the X-Ray Data Booklet); O 1s at 539.9 eV in H2O gas (as given by Ozaki et al., 2016).", "known_errors": "Our lab check was on faces of metals, clean and with atoms or small molecules. r²SCAN missed 19 measured shifts of the substrate's own top atoms by 0.07 eV on average, or 20% of their mean size (RPBE by 0.06 eV and PBEsol by 0.06 eV), and by 0.1 at most, and had the right sign in 15 of the 15 of 0.2 eV or more. It missed 34 binding energies by 0.20 eV on average, or 0.05% (RPBE by 0.26 eV and PBEsol by 0.27 eV), and by 0.7 at most. In a change of those from one species or surface to another it missed by 0.29 eV, or 23% of the changes' mean size. That met our own marks. It had no case like this one, with such a species on this sort of substrate, so these values' errors may be larger. On the molecules by which we chose the PAW files, r²SCAN's shifts differed on average from those of all-electron PySCF, whose whole core relaxes, by 0.05 eV for I (1%; 3 molecules; 0.32 eV in the final-state part alone) and 0.03 eV for O (2%; 8 molecules; 0.05 eV in the final-state part alone). No all-electron calculation has tested the frozen core of Ir. In tests on Al, Cu or Ru, a line moved by 0.02 eV on average and 0.07 at most with the holes twice as far apart, at the same coverage (6 holes, in PBEsol); by 0.01 eV on average and 0.02 at most with a finer k-mesh (6 holes, in PBEsol); by 0.04 eV on average and 0.14 at most with a cutoff of 600 eV and exact projectors (6 holes, in r²SCAN). At the top of a tall species the holes' distance moved one by 0.11 eV. No thicker slab of a metal was tested. No shift of a surface species from a free molecule was checked against measurements, and such a one also has the error of the face's vacuum level. The lines are for this coverage, and include the field of the species in the other cells. In three PBEsol tests outside metals, a quarter of the coverage moved a line by 0.14 to 0.37 eV, or 14 to 27% of the species' change to the vacuum level. A line also depends on its structure: bonds 0.02 Å shorter moved one molecule's Hf 4f by 0.22 eV.", "substrate": {"about": "Its own lines are of a hole in a supercell of 64 atoms of the bulk crystal, at the slab's calculated lattice. The scales' crystals have lattices of their own, so even a pure metal's line can differ a little from the one that sets its scale.", "binding_energy_eV": {"Ir 4f7/2": {"r²SCAN": 60.81, "RPBE": 60.81, "PBEsol": 60.81}}, "clean_face's_work_function_eV": {"r²SCAN": 5.71, "RPBE": 5.47, "PBEsol": 5.73}, "work_function_with_the_species_in_r²SCAN_eV": 5.18}, "lines": [{"line": "I 3d5/2", "atom": "I1", "which_is": "I, bonded to 3 Ir of the surface", "atoms_like_it_with_itself": 1, "bond_lengths_ang": {"surface Ir": [2.7, 2.76, 2.82]}, "hydrogen_bonds": ["accepted from O, 2.91 Å from the H"], "height_over_the_clean_face's_outermost_heavy_atom_ang": 1.0, "binding_energy_eV": {"r²SCAN": 619.72, "RPBE": 619.8, "PBEsol": 619.8}, "shifts": [{"from": "free HI's I bonded to H", "eV": {"r²SCAN": -2.12, "RPBE": -2.29, "PBEsol": -2.03}, "initial-state_part_in_r²SCAN_eV": 1.97, "final-state_part_in_r²SCAN_eV": -4.09}], "in_r²SCAN": {"bader_charge_without_and_with_the_hole_e": [0.0, 0.16], "species'_gain_of_bader_electrons_with_the_hole": 0.84, "correction_for_the_hole's_images_already_included_eV": 0.0}}, {"line": "Ir 4f7/2", "atom": "Ir2", "which_is": "surface Ir bonded to 9 Ir, and to I of the species", "atoms_like_it_with_itself": 3, "bond_lengths_ang": {"Ir": "2.64 to 2.77", "species I": [2.82]}, "height_over_the_clean_face's_outermost_heavy_atom_ang": -1.3, "binding_energy_eV": {"r²SCAN": 60.48, "RPBE": 60.48, "PBEsol": 60.49}, "shifts": [{"from": "the substrate's own line", "eV": {"r²SCAN": -0.33, "RPBE": -0.33, "PBEsol": -0.32}, "initial-state_part_in_r²SCAN_eV": -0.36, "final-state_part_in_r²SCAN_eV": 0.03}], "in_r²SCAN": {"bader_charge_without_and_with_the_hole_e": [-0.04, -0.19], "range_of_the_like_atoms'_initial-state_shifts_from_this_one_eV": [-0.19, 0.1], "correction_for_the_hole's_images_already_included_eV": 0.0}}, {"line": "O 1s", "atom": "O3", "which_is": "surface O bonded to H and 2 Ir", "atoms_like_it_with_itself": 1, "bond_lengths_ang": {"H": [0.97], "Ir": [2.13, 2.17]}, "hydrogen_bonds": ["donated to I, 2.91 Å from the H"], "height_over_the_clean_face's_outermost_heavy_atom_ang": 0.5, "binding_energy_eV": {"r²SCAN": 530.62, "RPBE": 530.7, "PBEsol": 530.81}, "in_r²SCAN": {"bader_charge_without_and_with_the_hole_e": [-1.02, -0.78], "correction_for_the_hole's_images_already_included_eV": -0.01}}], "agreement_of_the_functionals": {"shifts_whose_sign_they_agree_on": 2, "shifts_whose_sign_they_disagree_on": 0, "their_mean_span": "0.14 eV, or 11% of the shifts' mean size"}, "clean_face's_top_atoms'_binding_energies_in_r²SCAN_eV": ["O bonded to 3 Ir, 0.0 Å deep: 530.22", "Ir bonded to O and 9 Ir, 1.2 Å deep: 60.71", "Ir bonded to 9 Ir, 1.3 Å deep: 60.08", "Ir bonded to 12 Ir, 3.4 Å deep: 60.88"], "structure": {"about": "In Å, with z along the outward normal. The atoms with lines are numbered, and the rest of the species and the slab's nearest atoms follow.", "cell_ang": [[10.844, 0.0, 0.0], [-5.422, 9.391, 0.0], [0.0, 0.0, 19.0]], "atoms": ["I1 0.00 0.00 0.00", "Ir2 -1.42 -0.84 -2.28", "O3 -3.64 0.45 -0.55", "H -2.91 0.03 -0.07", "Ir -4.11 -0.77 -2.23", "Ir -2.82 1.54 -2.25", "Ir -1.45 -2.37 -4.43", "Ir -0.13 -3.17 -2.23", "Ir -2.77 -3.14 -2.22", "Ir -0.09 -0.02 -4.46", "Ir -2.80 -0.03 -4.45", "Ir 1.26 -0.79 -2.26", "Ir -0.08 1.59 -2.25", "Ir -5.55 1.62 -2.27", "O -6.87 0.76 -0.97"]}, "run_times": ["the ground state of a slab in VASP, in PBEsol and then RPBE and then r²SCAN (70 atoms): 3,014 s on 16 vCPUs (Intel Xeon).", "a core hole of a slab in VASP, in PBEsol and then RPBE and then r²SCAN, 3 runs (70 atoms): 1,274 to 2,403 s each on 16 vCPUs (AMD EPYC)."]}